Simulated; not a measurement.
{"formula": "C16H12Cl2N4Zn", "space_group": "P-1", "property": "spin–orbit splittings at the band edges", "method": {"name": "r²SCAN with spin–orbit coupling", "program": "dft", "known_error": "In our tests on 11 semiconductors with no atom heavier than tellurium, r²SCAN's split-off energies were typically 5% under the measured ones (in Carrier and Wei, arXiv:cond-mat/0403409), while its gaps are usually too narrow, and its spin splittings have had only one test against measurement (Sakano et al., arXiv:1205.3005)."}, "notes": ["The bands, and so the gap, were made self-consistent with spin–orbit coupling, with no atom moved.", "The crystal has an inversion, which with time reversal keeps every level twofold, so no band's spins are split.", "Coordinates of k are in the reciprocal axes of the conventional cell.", "The remaining notes are on the crystal's structure and ground state.", "In a crystal of molecules, the gap in r²SCAN+rVV10 was typically 35 to 45% narrower than by G₀W₀ in our tests."], "values": {"r²SCAN_gap_without_the_coupling_eV": 2.39, "r²SCAN_gap_with_the_coupling_eV": 2.39, "valence_top_at": "Γ", "conduction_bottom_at": "zone-boundary point k = (0, 0.5, 0.5)", "valence_spin_splitting_meV": 0, "valence_spin_splitting_coefficient_α_eV_Å": 0, "conduction_spin_splitting_meV": 0, "conduction_spin_splitting_coefficient_α_eV_Å": 0}, "structure": {"cell": {"a": 7.854, "b": 8.758, "c": 11.67, "alpha": 83.31, "beta": 87.29, "gamma": 72.96}, "sites": [["Zn", "2i", 0.1464, 0.3361, 0.2448], ["C", "2i", 0.2042, 0.1577, 0.4721], ["C", "2i", 0.2337, 0.4741, 0.0189], ["C", "2i", 0.231, 0.9867, 0.9825], ["C", "2i", 0.2783, 0.096, 0.5813], ["C", "2i", 0.2642, 0.6633, 0.5023], ["C", "2i", 0.3239, 0.4926, 0.9133], ["C", "2i", 0.2951, 0.8526, 0.0591], ["C", "2i", 0.3258, 0.0122, 0.88], ["C", "2i", 0.341, 0.595, 0.6102], ["C", "2i", 0.3408, 0.7585, 0.4282], ["C", "2i", 0.4261, 0.2795, 0.4299], ["C", "2i", 0.4488, 0.2362, 0.0701], ["C", "2i", 0.4829, 0.9023, 0.8533], ["C", "2i", 0.4583, 0.7395, 0.0355], ["C", "2i", 0.5015, 0.2122, 0.5401], ["C", "2i", 0.4931, 0.6231, 0.6441], ["N", "2i", 0.2762, 0.2475, 0.398], ["N", "2i", 0.2943, 0.3488, 0.0957], ["N", "2i", 0.4245, 0.1206, 0.6145], ["N", "2i", 0.4755, 0.3902, 0.8867], ["H", "2i", 0.0872, 0.1312, 0.4441], ["H", "2i", 0.1139, 0.5651, 0.0417], ["H", "2i", 0.1076, 0.0753, 0.0021], ["H", "2i", 0.1464, 0.6362, 0.4763], ["H", "2i", 0.2151, 0.0227, 0.6404], ["H", "2i", 0.2679, 0.5975, 0.8526], ["H", "2i", 0.2247, 0.8318, 0.1388], ["H", "2i", 0.2745, 0.1207, 0.8219], ["H", "2i", 0.2796, 0.5174, 0.6658], ["H", "2i", 0.2859, 0.8101, 0.3441], ["H", "2i", 0.446, 0.4342, 0.2743], ["H", "2i", 0.4448, 0.0757, 0.2253], ["Cl", "2i", -0.0022, 0.5927, 0.2619], ["Cl", "2i", -0.0021, 0.1588, 0.2266]], "relaxed_in": "r²SCAN+rVV10", "starting_structure": "a measured one from the Crystallography Open Database"}, "ground_state": {"method": "r²SCAN+rVV10", "program": "dft", "energy_above_hull_meV_per_atom": 232, "magnetic_order": "none"}, "notes_on_the_results": {"notes": ["Without the coupling, neither edge is a threefold level that lies clear of the other bands, so no split-off energy is given.", "The remaining notes are on the crystal's structure and ground state.", "Its volume ends 6% smaller than in the measured structure from which it began. The calculation leaves out thermal and zero-point expansion."]}, "run_times": {"this_property": ["r²SCAN single point, 2 runs (70 atoms): 5 s (12 k-points) and 52 s (60 k-points) on 16 vCPUs.", "r²SCAN single point with band energies, 3 runs (70 atoms, 12 k-points): from 8 s (bands at 15 k-points) to 73 s (bands at 65 k-points) on 16 vCPUs, summing to 1.7 min.", "r²SCAN+SOC single point with band energies (70 atoms, 12 k-points, with a search for the band edges over many further k-points): 47 s on 16 vCPUs (Intel Xeon).", "Together these used 55 vCPU-minutes."]}}